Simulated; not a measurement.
{"formula": "PbBPO5", "space_group": "P3_121", "property": "large polarons", "method": {"name": "r²SCAN, by Fröhlich's model and Feynman's solution of it, from the band masses, the Born charges and the vibrations at Γ", "program": "dft", "known_error": "In our tests on six simple semiconductors and halides, the electrons' coupling lay within 20% of the value that follows from measurements in five (listed by Devreese, arXiv:cond-mat/0004497) and was half of it in CuCl (whose measured phonon we took from memory), and holes, edges of d or f bands and compounds of Pb, Bi or Po weren't tested."}, "notes": ["Spin–orbit coupling is left out. Where an edge is made of the levels of Pb, other than s levels, it can change that carrier's mass severalfold, and the other values change with the mass.", "Masses are in electron masses, at the polar phonons' energy from each band edge, and α is the Fröhlich coupling. The model leaves out short-range forces, which can trap a carrier whatever its α.", "Here k is in the reciprocal vectors of the cell that is given.", "The remaining notes are on the crystal's structure and ground state.", "The gap in r²SCAN is typically 20 to 30% too narrow, by our tests.", "With spin–orbit coupling a gap in r²SCAN is usually too narrow, so it needn't be nearer the real one than the gap without."], "caution": "Some of these results are doubtful; see the notes after them.", "structure": {"cell": {"a": 6.929, "c": 6.875}, "sites": [["Pb", "3a", 0.3897, 0, "1/3"], ["B", "3a", 0.902, 0, "1/3"], ["P", "3b", 0.4009, 0, "5/6"], ["O", "3b", 0.9564, 0, "5/6"], ["O", "6c", 0.1381, 0.5824, 0.3102], ["O", "6c", 0.1473, 0.3328, 0.0396]], "relaxed_in": "r²SCAN", "starting_structure": "a calculated one from the Materials Project"}, "values": {"electron_frohlich_coupling": null, "electron_polaron_binding_meV": null, "electron_polaron_mass_m_e": null, "hole_frohlich_coupling": null, "hole_polaron_binding_meV": null, "hole_polaron_mass_m_e": null, "mean_longitudinal_polar_phonon_meV": null}, "ground_state": {"method": "r²SCAN", "program": "dft", "energy_above_hull_meV_per_atom": 0, "magnetic_order": "none"}, "notes_on_the_results": {"notes": ["A vibration at Γ is imaginary, at 33i cm⁻¹, so the crystal would distort. That vibration's kinetic energy is 82% O and 14% Pb.", "ε∞ is 3.44. What follows is for the undistorted crystal, and leaves out any vibration that stays imaginary with the long wave's own field. By the others, 1/ε∞ − 1/ε₀, as a mean over directions, is 0.247. The longitudinal polar modes that screen most lie between 20 and 148 meV. One mean stands for them only roughly. Of all this, only ε∞ counts as a value.", "Electrons, at L: the conductivity mass is 0.82, and α uses ⟨√m⟩² = 0.83. Summed over the polar modes, α is 4.47, and with a mean phonon of 42 meV the length √(ħ/2mω) is 10.5 Å. The polaron is bound by 200 meV, and its mass is 2.6. None of these numbers for the electrons counts as a value, since the crystal would distort.", "Holes, at a point near k = (0.14, 0.14, 0): the conductivity mass is 1.6, and α uses ⟨√m⟩² = 3.7. Summed over the polar modes, α is 9.53, and with a mean phonon of 41 meV the length √(ħ/2mω) is 5.0 Å. The polaron is bound by 517 meV, and its mass is 850. With the band's anisotropy, the coupling is taken to add to the polaron's mass as α = 13.65 would in a round band. By direction and band, the masses run from about 0.76 to 18 or more, so one mass stands for them only roughly. The polaron's binding and mass are unsure, since so strongly coupled a carrier may well trap itself and hop, which a large polaron's model doesn't describe. Another valley at H, 0.13 eV further from the gap, is left out. None of these numbers for the holes counts as a value, since the crystal would distort."]}, "run_times": {"this_property": ["r²SCAN DFPT Γ-point phonons, permittivity and Born charges with their ground state (24 atoms, 48 k-points, further k-points of its own for the field's response): 48 s on 16 vCPUs (AMD EPYC).", "r²SCAN single point with band energies, 2 runs (24 atoms, 48 k-points): 21 s (bands at 98 k-points) and 39 s (bands at 204 k-points) on 16 vCPUs (AMD EPYC).", "r²SCAN single point with band energies, 4 runs (24 atoms, 48 k-points): from 12 s (bands at 1 k-point) to 21 s (bands at 25 k-points) on 4 vCPUs (AMD EPYC), summing to 63 s.", "Together these used 33 vCPU-minutes."]}}